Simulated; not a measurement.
{"formula": "Yb3PbO", "space_group": "Pm-3m", "property": "Seebeck coefficient against doping and temperature", "of": {"carriers": "electrons"}, "method": {"name": "Boltzmann equation at a constant relaxation time, on r²SCAN's bands with spin–orbit coupling", "program": "The DFT code and BoltzTraP2 26.3.1", "known_error": "In our tests on six undoped semimetals at 300 K, it had the wrong sign in four, and missed the measured coefficients by 9 to 177 μV/K. In later tests with the DFT code on ScAs and WSi₂, whose bands overlap by over 1 eV, it had the right signs, and missed their small coefficients by up to 7 μV/K. In our tests on 18 doped crystals with gaps under 1 eV in r²SCAN, it missed 76 measured coefficients by 24 μV/K in the median, and nine in ten by under 100."}, "notes": ["BoltzTraP2 interpolated the bands from 140 k-points that symmetry leaves distinct, and misses further points near the edges by about 1 meV.", "Each mass is that of one parabolic band with as many electrons and the same conductivity or Seebeck coefficient. Those are of the electrons alone, and count the undoped crystal's own among them.", "While one sign of carrier conducts, the coefficient depends on how the relaxation time changes with energy, and not on its length. The second set of values has scattering in proportion to the density of states, which in doped crystals missed measurements by more, nearly always falling short, and sometimes had the wrong sign. Among undoped semimetals it had the measured sign in CoSi, NbP, NbAs, TaAs and ScAs, but on r²SCAN's bands not in Fe₂VAl.", "Doping only moves the Fermi level in the static crystal's bands, which is crude at 10²¹ per cm³. Phonon drag and polarons are left out, and whether the crystal can be so doped or so heated isn't calculated.", "The remaining notes are on the crystal's structure and ground state.", "r²SCAN binds trivalent Yb too weakly, by about 0.6 eV for each Yb atom beyond its usual error, and divalent YbCl₂ by 0.4, in our tests against measurement."], "caution": "Some of these results are doubtful; see the notes after them.", "values": {"net_doping_per_cm3": [1e+18, 1e+19, 1e+20, 1e+21], "seebeck_coefficient_microvolt_per_K": {"300 K": [-65, -65, -64, -52], "600 K": [-82, -82, -82, -77], "900 K": [-98, -98, -98, -94]}, "seebeck_coefficient_with_scattering_by_density_of_states_microvolt_per_K": {"300 K": [-86, -86, -83, -53], "600 K": [-63, -63, -62, -51], "900 K": [-56, -56, -55, -50]}, "conductivity_over_relaxation_time_1e18_per_ohm_m_s": {"300 K": [23, 23, 23, 32], "600 K": [46, 46, 46, 54], "900 K": [75, 75, 76, 84]}, "undoped_seebeck_coefficient_microvolt_per_K": {"300 K": -65, "600 K": -82, "900 K": -98}, "undoped_seebeck_coefficient_with_scattering_by_density_of_states_microvolt_per_K": {"300 K": -86, "600 K": -63, "900 K": -56}, "undoped_conductivity_over_relaxation_time_1e18_per_ohm_m_s": {"300 K": 23, "600 K": 46, "900 K": 75}, "undoped_carriers_of_each_sign_per_cm3": {"300 K": 8.2e+20, "600 K": 1.6e+21, "900 K": 2.5e+21}, "fermi_level_above_the_conduction_band_bottom_eV": {"300 K": [0.08, 0.08, 0.08, 0.12], "600 K": [0.17, 0.17, 0.17, 0.2], "900 K": [0.25, 0.25, 0.25, 0.28]}, "conductivity_mass_in_electron_masses": {"300 K": [1.0, 1.0, 1.0, 1.0], "600 K": [1.0, 1.0, 0.99, 0.98], "900 K": [0.95, 0.95, 0.95, 0.94]}, "seebeck_mass_in_electron_masses": {"300 K": [2.3, 2.3, 2.2, 2.0], "600 K": [2.1, 2.1, 2.1, 2.1], "900 K": [2.2, 2.2, 2.2, 2.3]}, "highest_power_factor_over_relaxation_time_1e10_W_per_m_K2_s": {"300 K": 9.7, "600 K": 32, "900 K": 74}, "doping_at_that_power_factor_per_cm3": {"300 K": 1e+17, "600 K": 1e+21, "900 K": 1e+21}, "seebeck_coefficient_at_that_power_factor_microvolt_per_K": {"300 K": -65, "600 K": -77, "900 K": -94}, "overlap_of_these_bands_eV": 0.06}, "structure": {"cell": {"a": 4.789}, "sites": [["Yb", "3c", 0, 0.5, 0.5], ["Pb", "1a", 0, 0, 0], ["O", "1b", 0.5, 0.5, 0.5]], "relaxed_in": "r²SCAN", "starting_structure": "a measured one from the Crystallography Open Database"}, "ground_state": {"method": "r²SCAN", "program": "dft", "energy_above_hull_meV_per_atom": 0, "magnetic_order": "none"}, "notes_on_the_results": {"notes": ["The undoped crystal's own electrons and holes change the coefficient by 10 μV/K or more up to 10²¹ per cm³ at 300 K, up to 10²¹ at 600 K and up to 10²¹ at 900 K, and the second set's often at heavier doping and lower temperature too. Those values hang on the overlap, and on giving electrons and holes the same relaxation time. r²SCAN can close a real gap.", "The bands have an overlap of 0.06 eV, against an overlap of 0.34 eV without spin–orbit coupling. A narrow gap or an overlap can change much with the method, and these results with it. r²SCAN puts empty f bands too low and filled ones too high, so these results would be unreliable if the narrow f bands of Yb lay near a band edge, which this calculation doesn't tell.", "Within 0.3 eV of their bottom, the conduction bands have minima at a point near k = (0.11, 0.11, 0) (12 valleys), at a point near k = (0.12, 0, 0) (6 valleys, 0.25 eV higher) and at R (one valley, 0.27 eV higher). Here k is in the reciprocal axes of the conventional cell. Valleys with a barrier of under 15 meV between them count as one.", "If the real crystal has a gap, even HSE06 may leave it too narrow or closed, since the structure was relaxed without one, which can move the bonds that set it.", "The undoped values hang on the overlap, and the coefficient above all on the assumption that electrons and holes have the same relaxation time.", "The highest power factor is sought among the dopings of 10¹⁷ to 10²¹ per cm³ that give the coefficient the carriers' own sign, and leave the Fermi level within 0.5 eV of the overlap. At 300, 600 and 900 K it is still rising at one of those limits. At 300, 600 and 900 K its coefficient is under 100 μV/K in size, so the carriers' own conduction of heat would leave a poor thermoelectric.", "The remaining notes are on the crystal's structure and ground state.", "r²SCAN puts ytterbium's filled 4f states too high, which often closes a gap. In that functional the crystal's electrons nearly fill whole bands, so the real one may well be a semiconductor.", "Spin–orbit coupling takes the ground state's density of states at the Fermi level from 0.29 to 7.77 per eV per atom. So large a change may come from a sharp peak, and is then unreliable."]}, "run_times": {"this_property": ["r²SCAN+SOC single point with band energies (5 atoms, 500 k-points, bands at 28 k-points): 24 s on 4 vCPUs (AMD EPYC).", "r²SCAN+SOC single point with band energies, 2 runs (5 atoms, 500 k-points): 10 s (bands at 62 k-points) and 11 s (bands at 78 k-points) on 16 vCPUs (AMD EPYC).", "BoltzTraP2, band interpolation and Boltzmann transport (5 atoms, 20 bands, 140 irreducible k-points): 8 s on 4 vCPUs (AMD EPYC).", "BoltzTraP2, band interpolation and search for valleys (5 atoms, 20 bands, 140 irreducible k-points): 4 s on 4 vCPUs (AMD EPYC).", "Together these used 8.0 vCPU-minutes."]}}